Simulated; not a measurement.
{"formula": "LaPtO3", "space_group": "C2/m", "property": "band gap under pressure", "method": {"name": "r²SCAN, from cells of slightly less and more volume with the shape and atoms relaxed, at 0 K", "program": "dft", "known_error": "In our tests of r²SCAN on nine mostly stiff crystals without moments, the gap's dE/d ln V was on average 1.0 eV from the measured one and its dE/dP 7 meV per GPa, though a soft crystal's error per GPa can be many times that."}, "notes": ["The slopes leave out spin–orbit coupling, which can change them.", "The remaining notes are on the crystal's structure and ground state.", "In our tests on compounds of Rh, Ir, Pd, Pt or Au with oxygen or a halogen, the gap in r²SCAN was typically 30 to 50% narrower than HSE06's, which may itself be too wide."], "structure": {"cell": {"a": 10.749, "b": 5.36, "c": 5.025, "beta": 109.89}, "sites": [["La", "4i", 0.2314, 0, 0.7198], ["Pt", "2a", 0, 0, 0], ["Pt", "2d", 0, 0.5, 0.5], ["O", "4i", 0.3107, 0, 0.2221], ["O", "8j", 0.0835, 0.2471, 0.3115]], "relaxed_in": "r²SCAN", "starting_structure": "a calculated one from the Alexandria database"}, "values": {"gap_slope_with_pressure_meV_per_GPa": 15.3, "gap_slope_with_log_volume_eV": -2.39, "least_direct_gap_slope_with_log_volume_eV": -2.39, "hydrostatic_bulk_modulus_GPa": 156}, "ground_state": {"method": "r²SCAN", "program": "dft", "energy_above_hull_meV_per_atom": 52, "band_gap_eV": 1.19, "band_gap_with_spin_orbit_eV": 1.21, "magnetic_order": "none"}, "notes_on_the_results": {"notes": ["With 2% less and more volume (steps of 0.02 in ln V), and the shape and atoms relaxed, the pressure changes by +3.27 and −2.98 GPa, which is a bulk modulus of 156 GPa. Each 1% of volume changes a by 0.49%, b by 0.25% and c by 0.47%, and the angles too.", "The r²SCAN gap changes by +50 meV when squeezed and by −45 meV when stretched, so dE/d ln V is −2.39 eV and dE/dP is 15.3 meV per GPa.", "The gap stays direct, so the least direct gap has nearly the same slope."]}, "run_times": {"this_property": ["r²SCAN relaxation in a fixed cell, 9 runs (10 atoms, 300 k-points): from 6 s (2 steps) to 20 s (4 steps) on 16 vCPUs, summing to 1.9 min.", "r²SCAN single point with band energies, 3 runs (10 atoms): from 16 s (75 k-points, bands at 78 k-points) to 16 s (72 k-points, bands at 76 k-points) on 4 vCPUs (Intel Xeon), summing to 48 s.", "Together these used 33 vCPU-minutes."]}}